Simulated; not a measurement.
{"material": "Zr3Cu4Si4", "space_group": "Immm (71)", "method": "Plane-wave PAW DFT in our DFT code, on a perfect, fully ordered crystal, which may really be disordered, or stable only at another pressure or temperature. The main method, r²SCAN, relaxed it at 0 K within its space group, and searched its primitive cell for a lower electronic or magnetic state. Its Fermi surface is in r²SCAN, PBEsol, LAK (the meta-GGA of Lebeda, Aschebrock and Kümmel), HSE06 and r²SCAN with spin–orbit coupling, all from that structure and any moments, with no further search. Spin–orbit coupling is left out unless it's named. The interpolated bands were cut into sheets at a row of energies, for a thermal mean at 295 K, and Chambers's formula was summed over the electrons' semiclassical orbits on them, without magnetic breakdown. Except in any section on phonons, the scattering isn't calculated. Every state is assumed to have either the same mean free path λ or the same relaxation time, whose size then cancels from the weak-field Hall coefficient. In r²SCAN with spin–orbit coupling the sheets are the program's coarser ones, since the run with the usual ones failed. The Hall tensors for assumed scattering in r²SCAN with spin–orbit coupling, at 295 K, and any bands' parts of them, come instead from further runs, in which our own code summed the weak-field limit of Chambers's formula over the sheets' triangles, with no orbits. Those sheets were cut at the usual accuracy, though in r²SCAN with spin–orbit coupling without the program's optional refinement.", "definitions": "The Hall tensor R is that of E = (R B) × J, and is negative for electrons. Its mean is a third of its trace. The Hall density is 1/|eR|, from that mean, and counts the carriers only for a single round pocket. ρλ is the resistivity times an equal path, and its mean is that of the mean conductivity. The Hall mobility is the size of the mean R over the mean resistivity, so in an anisotropic metal it mixes directions. It's left out where the anisotropy is extreme, or puts it above the mobility for every choice of axes. The ballistic conductance is per area of the named plane. x lies along a, y in the plane of a and b, and z at right angles to both.", "tests": "Our tests, as shares of a Hall tensor's largest component (or of 0.5e-10 m³/C, if that is more), for assumed scattering: in the main method, finer meshes and sheets moved about 4,000 metals' tensors at 0 K by a median 0.3%, about one in 100 by over 10%, and the worst by 56%. Our own sum over the triangles stands in for the orbits where the usual sheets failed, where ρλ differs over tenfold between directions, or where the tensors at 0 and 295 K lie very far apart. In PBEsol, VASP with BoltzTraP2 repeated 131 cells of up to 8 atoms within a median 2.5% for equal paths and 5% for equal times, though a tenth were over about 20% off, and the worst 73%. The finer settings moved the mean transverse magnetoresistance at 100 T nm by a median 0.3% of itself and up to 20%, where it's over 0.001%. HSE06's k-mesh is twice as coarse as the others', and neither it nor the phonons' meshes were tested.", "lab_check": "Our Hall coefficients missed their lab check, which was fixed beforehand for equal paths. In 15 nonmagnetic compounds at room temperature, two of them silicides and none an aluminide, the main method's differed from the measured ones by a median 59%, with one sign wrong, and 5 of 14 elements' signs were wrong too. For equal times the compounds' differed by 57%, with no sign wrong. With the phonons' own scattering they differed by 39%, with no sign wrong, in the 14 that gave a value. Most of the measurements are of films or were read off figures, and three doubtful ones were left out. Other studies of three of our worst misses, which we looked for only afterwards, differ from those used by up to tenfold and lie nearer to ours, so these figures may overstate our errors up to twofold.", "series": ["Crystals in Immm with 4 Cu, 2+2 Si and 1+2 X in the primitive cell: Hall coefficients"], "doubts": ["Some of these results are doubtful; see the notes after them."], "with_the_phonons'_scattering": "Its phonons weren't calculated, so its stability is unchecked too.", "Hall_coefficient_at_295_K_for_assumed_scattering_1e-10_m3_C": {"r²SCAN": {"equal_mean_free_paths": {"field along a": -1.5, "field along b": 3.11, "field along c": 6.04, "mean": 2.55}, "equal_relaxation_times": {"field along a": -0.492, "field along b": 4.07, "field along c": 7.84, "mean": 3.81}}, "PBEsol": {"equal_mean_free_paths": {"field along a": -1.55, "field along b": 3.2, "field along c": 6.35, "mean": 2.67}, "equal_relaxation_times": {"field along a": -0.618, "field along b": 4.04, "field along c": 7.99, "mean": 3.8}}, "LAK": {"equal_mean_free_paths": {"field along a": -1.52, "field along b": 3.04, "field along c": 6.09, "mean": 2.54}, "equal_relaxation_times": {"field along a": -0.438, "field along b": 4.09, "field along c": 7.93, "mean": 3.86}}, "HSE06": {"equal_mean_free_paths": {"field along a": -1.82, "field along b": 2.84, "field along c": 6.96, "mean": 2.66}, "equal_relaxation_times": {"field along a": -0.161, "field along b": 4.28, "field along c": 8.89, "mean": 4.34}}, "r²SCAN with spin–orbit coupling": {"equal_mean_free_paths": {"field along a": -1.49, "field along b": 3.29, "field along c": 6.13, "mean": 2.64}, "equal_relaxation_times": {"field along a": -0.566, "field along b": 4.06, "field along c": 7.97, "mean": 3.82}}}, "its_mean_for_equal_paths": {"sign": "All 5 methods with a value have it positive, though they share that assumption.", "range_across_methods_1e-10_m3_C": 0.13, "as_percent_of_their_mean_size": 5.0}, "from_that_mean": {"r²SCAN": {"sign": "as of holes", "Hall_density_1e22_per_cm3": 2.45, "Hall_density_per_atom": 0.363, "Hall_mobility_for_each_nm_of_path_cm2_V_s": 1.4}, "PBEsol": {"sign": "as of holes", "Hall_density_1e22_per_cm3": 2.34, "Hall_density_per_atom": 0.348, "Hall_mobility_for_each_nm_of_path_cm2_V_s": 1.47}, "LAK": {"sign": "as of holes", "Hall_density_1e22_per_cm3": 2.46, "Hall_density_per_atom": 0.365, "Hall_mobility_for_each_nm_of_path_cm2_V_s": 1.38}, "HSE06": {"sign": "as of holes", "Hall_density_1e22_per_cm3": 2.35, "Hall_density_per_atom": 0.348, "Hall_mobility_for_each_nm_of_path_cm2_V_s": 1.39}, "r²SCAN with spin–orbit coupling": {"sign": "as of holes", "Hall_density_1e22_per_cm3": 2.36, "Hall_density_per_atom": 0.351, "Hall_mobility_for_each_nm_of_path_cm2_V_s": 1.45}}, "by_band_in_r²SCAN_for_equal_paths": {"about": "The bands near the Fermi level, upwards in energy, but for those with next to no part. Two that a screw axis sticks together on a face of the zone count as one.", "bands": [{"percent_of_the_conductivity": 11.8, "part_of_the_mean_Hall_coefficient_1e-10_m3_C": 1.07}, {"percent_of_the_conductivity": 41.6, "part_of_the_mean_Hall_coefficient_1e-10_m3_C": 4.22}, {"percent_of_the_conductivity": 46.3, "part_of_the_mean_Hall_coefficient_1e-10_m3_C": -2.34}, {"percent_of_the_conductivity": 0.3, "part_of_the_mean_Hall_coefficient_1e-10_m3_C": -0.393}]}, "magnetoresistance": {"about": "The rise of the resistivity in a field, in % and to no finer than 0.001, for equal paths. It depends only on the field times the path. A mean is over fields and currents along x, y and z. These values have no lab check.", "transverse_mean": {"r²SCAN": {"100 T nm": 1.6, "1000 T nm": 46.0}, "PBEsol": {"100 T nm": 1.6, "1000 T nm": 46.0}, "LAK": {"100 T nm": 1.6, "1000 T nm": 46.0}, "HSE06": {"100 T nm": 1.6, "1000 T nm": 46.0}, "r²SCAN with spin–orbit coupling": {"100 T nm": 1.5, "1000 T nm": 45.0}}, "longitudinal_mean": {"r²SCAN": {"100 T nm": 0.87, "1000 T nm": 18.0}, "PBEsol": {"100 T nm": 0.87, "1000 T nm": 18.0}, "LAK": {"100 T nm": 0.87, "1000 T nm": 18.0}, "HSE06": {"100 T nm": 0.87, "1000 T nm": 17.0}, "r²SCAN with spin–orbit coupling": {"100 T nm": 0.77, "1000 T nm": 17.0}}, "in_r²SCAN_at_100_T_nm": {"field along x": {"current along x": 1.3, "current along y": 1.1, "current along z": 2.3}, "field along y": {"current along x": 1.4, "current along y": 0.65, "current along z": 1.8}, "field along z": {"current along x": 2.0, "current along y": 1.1, "current along z": 0.7}}}, "Fermi_surface": {"r²SCAN": {"rho_lambda_1e-16_ohm_m2": {"along a": 22.9, "along b": 14.0, "along c": 19.9, "mean": 18.2}, "mean_speed_1e5_m_s": 4.44, "ballistic_conductance_1e15_S_m2": {"(001)": 0.394, "(100)": 0.361, "(010)": 0.487, "(110)": 0.398, "(101)": 0.359, "(011)": 0.465, "(111)": 0.395}}, "PBEsol": {"rho_lambda_1e-16_ohm_m2": {"along a": 23.6, "along b": 13.8, "along c": 19.8, "mean": 18.2}, "mean_speed_1e5_m_s": 4.11, "ballistic_conductance_1e15_S_m2": {"(001)": 0.397, "(100)": 0.355, "(010)": 0.492, "(110)": 0.395, "(101)": 0.354, "(011)": 0.469, "(111)": 0.393}}, "LAK": {"rho_lambda_1e-16_ohm_m2": {"along a": 23.2, "along b": 14.1, "along c": 20.2, "mean": 18.4}, "mean_speed_1e5_m_s": 4.52, "ballistic_conductance_1e15_S_m2": {"(001)": 0.389, "(100)": 0.356, "(010)": 0.482, "(110)": 0.394, "(101)": 0.355, "(011)": 0.461, "(111)": 0.392}}, "HSE06": {"rho_lambda_1e-16_ohm_m2": {"along a": 24.5, "along b": 15.4, "along c": 19.7, "mean": 19.2}, "mean_speed_1e5_m_s": 5.33, "ballistic_conductance_1e15_S_m2": {"(001)": 0.388, "(100)": 0.338, "(010)": 0.45, "(110)": 0.372, "(101)": 0.339, "(011)": 0.435, "(111)": 0.371}}, "r²SCAN with spin–orbit coupling": {"rho_lambda_1e-16_ohm_m2": {"along a": 23.0, "along b": 14.1, "along c": 20.1, "mean": 18.3}, "mean_speed_1e5_m_s": 4.41, "ballistic_conductance_1e15_S_m2": {"(001)": 0.392, "(100)": 0.359, "(010)": 0.485, "(110)": 0.396, "(101)": 0.357, "(011)": 0.464, "(111)": 0.394}}}, "at_0_K": {"Hall_coefficient_1e-10_m3_C": {"r²SCAN": {"equal_mean_free_paths": {"field along a": -1.35, "field along b": 4.13, "field along c": 6.55, "mean": 3.11}, "equal_relaxation_times": {"field along a": -0.202, "field along b": 4.65, "field along c": 8.06, "mean": 4.17}}}, "largest_change_of_a_component_with_finer_meshes_and_sheets_in_r²SCAN": {"equal_mean_free_paths": {"1e-10_m3_C": 0.007, "percent_of_the_largest_component": 0.1}, "equal_relaxation_times": {"1e-10_m3_C": 0.009, "percent_of_the_largest_component": 0.1}}}, "copper_calculated_likewise": {"Hall_coefficient_at_295_K_1e-10_m3_C": {"with_the_phonons'_scattering": {"r²SCAN": -0.399, "PBEsol": -0.389, "RPBE": -0.477}, "equal_mean_free_paths": {"r²SCAN": -0.357, "PBEsol": -0.358, "LAK": -0.35, "HSE06": -0.375}, "equal_relaxation_times": {"r²SCAN": -0.452, "PBEsol": -0.453, "LAK": -0.444, "HSE06": -0.472}}, "transverse_magnetoresistance_at_100_T_nm_percent": {"r²SCAN": 0.027, "PBEsol": 0.027, "LAK": 0.027, "HSE06": 0.028}}, "structure_in_r²SCAN": {"conventional_cell": {"lengths_A": [3.9264, 6.3703, 13.0621], "angles_deg": [90.0, 90.0, 90.0]}, "primitive_vectors_A": [[-1.9632, 3.1852, 6.531], [1.9632, -3.1852, 6.531], [1.9632, 3.1852, -6.531]], "fractional_sites": [["Zr", 0.0, 0.0, 0.0], ["Zr", 0.3748, 0.8748, 0.5], ["Zr", 0.6252, 0.1252, 0.5], ["Cu", 0.6388, 0.3305, 0.3083], ["Cu", 0.0221, 0.3305, 0.6917], ["Cu", 0.9779, 0.6695, 0.3083], ["Cu", 0.3612, 0.6695, 0.6917], ["Si", 0.6907, 0.5, 0.1907], ["Si", 0.3093, 0.5, 0.8093], ["Si", 0.2156, 0.2156, 0.0], ["Si", 0.7844, 0.7844, 0.0]]}, "notes_on_the_results": {"doubts": ["In HSE06 the program warned of a possible lower state, with a gap or unpaired spins, though true metals can get that warning too. None was searched for."]}, "run_times": ["relaxation of the crystal in our DFT code, with no result as it ran out of memory: 2,116 s on 32 vCPUs (Intel Xeon).", "r²SCAN relaxation of the crystal, with a search for lower electronic states, in our DFT code (11 atoms): 125 s on one H100.", "r²SCAN Fermi sheets at 295 K, with their orbits in a magnetic field, in our DFT code (11 atoms): 364 s on 16 vCPUs (AMD EPYC 9R45).", "r²SCAN Fermi sheets at 0 K, with their orbits in a magnetic field, in our DFT code, 2 runs (11 atoms): 148 to 167 s each on 16 vCPUs (AMD EPYC, Intel Xeon).", "PBEsol Fermi sheets at 295 K, with their orbits in a magnetic field, in our DFT code (11 atoms): 311 s on 16 vCPUs (Intel Xeon).", "LAK Fermi sheets at 295 K, with their orbits in a magnetic field, in our DFT code (11 atoms): 229 s on 16 vCPUs (AMD EPYC).", "HSE06 Fermi sheets at 295 K, with their orbits in a magnetic field, in our DFT code (11 atoms): 457 s on 16 vCPUs (AMD EPYC).", "r²SCAN with spin–orbit coupling Fermi sheets at 295 K, with their orbits in a magnetic field, in our DFT code, in which at least one calculation stopped for want of memory: 373 s on 16 vCPUs (AMD EPYC).", "r²SCAN with spin–orbit coupling Fermi sheets at 295 K, with their orbits in a magnetic field, in our DFT code (11 atoms): 333 s on 16 vCPUs (AMD EPYC 9755).", "r²SCAN with spin–orbit coupling Fermi sheets at 295 K, for the sum over their triangles, in our DFT code (11 atoms): 274 s on 16 vCPUs (AMD EPYC)."]}